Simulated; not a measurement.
{"formula": "Sc4SeS2", "space_group": "R-3m", "property": "dilute substitutional solute", "of": {"solute": "Mn"}, "method": {"name": "r²SCAN supercell, relaxed in a fixed cell and corrected for its strain", "program": "dft", "known_error": "In pure non-magnetic metals, plain r²SCAN missed 22 measured heats of solution by 0.13 eV on average and up to 0.5, 32 changes of volume by 0.6 Å³ and up to 3.8, with transition metals' the worst, and 18 bindings with a vacancy by 0.07 eV and up to 0.2, and all three heats at saturation were 0.3 to 0.7 eV too high; no compound was checked."}, "notes": ["One atom of Mn took the place of one of S or Sc or Se in a supercell of 49 atoms that repeats every 9.7 Å, and the atoms were relaxed in the fixed cell. Each of four unlike sites was calculated.", "An element's sites are numbered in the order in which the structure lists them."], "values": {"replaces": "S", "heat_of_solution_from_its_element_eV": 0.79, "chemical_potential_of_the_replaced_atom_for_that_heat_from_its_element_eV": -4.25, "heat_of_solution_at_saturation_eV": 0.99, "change_of_volume_Å3_per_solute_atom": 4.6, "solute_moment_μB": 3.5}, "structure": {"cell": {"a": 3.664, "c": 35.756}, "sites": [["Sc", "6c", 0, 0, 0.1302], ["Sc", "6c", 0, 0, 0.2841], ["Se", "3a", 0, 0, 0], ["S", "6c", 0, 0, 0.4223]], "relaxed_in": "r²SCAN", "starting_structure": "a calculated one from the Alexandria database"}, "ground_state": {"method": "r²SCAN", "program": "dft", "energy_above_hull_meV_per_atom": 33, "magnetic_order": "none"}, "notes_on_the_results": {"notes": ["Its heat of solution on S is 0.79 eV, counted from antiferromagnetic δ-Mn (space group Im-3m, lower in r²SCAN than its usual form). By these energies the host lies above a mixture of other phases, and so can't grow in equilibrium. The conditions that those would set stand in for its growth, with a chemical potential, counted from the element at 0 K, of −4.25 eV for S. The heat would be 1.51 eV on Sc1, 2.00 eV on Se and 2.14 eV on Sc2. At saturation the heat on S is 0.99 eV, with chemical potentials, counted from the elements at 0 K, of −0.21 eV for Mn and −4.25 eV for S, in equilibrium with elemental Sc, solid ScS (structure by analogy) and solid ScMn₂ (structure by analogy). That heat depends on how stable solid ScS and solid ScMn₂ really are, for which only a predicted structure was used. The higher the heat at saturation, the less dissolves. The host lies 33 meV per atom above its competing phases of other formulas, and is taken as level with them for the chemical potentials, which is a convention: setting them by the host and some of those phases could move a heat by many times that much.", "With the Mn on S, relaxing moves the nearest atoms: 6 Sc by between 0.28 Å inwards and 0.35 Å outwards. The Mn ends 1.01 Å off the site, and as nearest neighbours has 6 Sc at 2.55 to 2.94 Å. By the cell's stress and the host's bulk modulus, each atom of Mn would swell the crystal by 4.6 Å³, or 23% of a mean atom's volume. The Mn has a moment of 3.54 μB. A real solute's may fluctuate or be screened, which this calculation can't show, and its size and heat depend on it. The cell has a net moment of 1.46 μB, along the solute's. The host's largest moments, up to 0.20 μB, are on 3 Sc at 2.5 Å from the solute's site.", "On Sc1 the Mn would change the volume by −3.2 Å³, has a moment of 4.18 μB, and has 3 S at 2.71 Å and 3 Sc at 3.13 Å. On Se it would change the volume by +2.1 Å³, has a moment of 3.68 μB, and has 6 Sc at 2.74 to 2.78 Å. On Sc2 it would change the volume by −1.3 Å³, has a moment of 4.08 μB, and has 3 S at 2.48 Å and 3 Se at 2.77 Å.", "No site between the atoms was calculated. Each cell was relaxed again after the Mn had been pushed 0.3 Å off its place, so that no symmetry could hold it. That gained no more than 0.02 eV. A lower form may still have been missed. Zero-point motion and the entropy of vibrations are left out."]}, "run_times": {"this_property": ["Choice of a supercell: 3 s on 16 vCPUs (Intel Xeon).", "r²SCAN single point (7 atoms, 1,176 k-points): 35 s on 16 vCPUs (AMD EPYC).", "r²SCAN single point, 10 runs: from 33 s (7 atoms, 1,176 k-points) to 27 min (49 atoms, 168 k-points, spin-polarised) on 16 vCPUs, summing to 69 min.", "r²SCAN relaxation in a fixed cell, 16 runs (49 atoms, 18 k-points): from 25 s (4 steps) to 4.4 min (spin-polarised, 6 steps) on 16 vCPUs (AMD EPYC), summing to 26 min.", "Together these used 25 vCPU-hours.", "Its runs, timed or not, include those on the perfect crystal, but not any shared ones behind its elements' energies and its competing phases."]}}